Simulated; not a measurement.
{"series": "Added H atoms in amorphous In–Ga–Zn oxide (In:Ga:Zn = 3:1:2)", "what_changes": "the site", "about": "These values are gathered from the members' own records, and the series may have further members that aren't given here. A pair of members is compared in the methods that have both. The methods disagree on it if two put it in opposite orders, each by more than any stated margin, and it's otherwise too close to tell if one is within that margin. Signs are counted likewise. A percentage is null where the mean size is within the margin. Agreement between methods doesn't show that they're right.", "quantities": [{"quantity": "the level (+1/−1) from the conduction edge, in eV"}, {"quantity": "the level (+1/−1) from the conduction edge once each charge has made the most downhill of its lowest few hops, if any, in eV"}, {"quantity": "the formation energy at charge +1, in eV"}, {"quantity": "the formation energy at charge −1, in eV"}, {"quantity": "the level (+1/−1) from the conduction edge with H⁻ alone at −1, in eV"}, {"quantity": "the formation energy at charge −1 with H⁻ alone, in eV"}, {"quantity": "the energy at charge −1 of the hydroxyl beside trapped electrons, over H⁻'s, in eV", "methods_and_checks": ["Plane-wave PAW DFT, in periodic amorphous cells of about 72 metal atoms that a learned potential quenched and r²SCAN relaxed. r²SCAN found the structures, and the hybrids are single points there. DD-PBE0 has 1/ε∞ of exact exchange, and HISS is a double range-separated hybrid. \"HSE06, relaxed\" is no single point, but has each structure converged again in HSE06. At each charge DFT relaxed starting structures about the site, and for a full shell that stayed there a learned potential proposed more. The lowest form at the site was taken, which needn't be the lowest in the cell. Where hops were searched, it then settled, step by step, into any lower minimum that it reaches with its electrons kept, either over less than 0.2 eV or, if that minimum is no hop away, by a way no higher than its lowest hop. Values are for the settled form unless they say otherwise. H was searched throughout one sphere, of radius 3.5 Å about an O, so its forms lie at different places. At +1 it's a hydroxyl. At −1 it was searched as H⁻ on metal, and separately as a hydroxyl beside two electrons that metals trap within 4.2 Å of the H, and a level takes the lower of those in each method unless it says otherwise. That second search mostly began by drawing two metals together as the O between them made way. It had no learned potential, hops or settling, so how fast its form arises is unknown, and charge 0 wasn't started from it. A formation energy has the Fermi level at the conduction edge, counts O from ½O₂ and H from ½H₂ at rest, and has Kumagai and Oba's correction for a charge's images. A level (q/q′) is the Fermi level at which those charges tie. Levels are counted from the same method's conduction edge in the perfect cell, with its atoms at rest, so a negative one is in the gap and a positive one in the band. A site that has no such form, as one that traps nothing, has no value. From each method's conduction edge, 29 levels lay on average 0.57 eV higher in r²SCAN than in the RPA with G₀W₀'s edge, and 0.40 higher in HSE06 (19 and 14% of G₀W₀'s gap). DD-PBE0's and HISS's differed from the RPA's by 2 and 5% of it (root mean squares), though their gaps are 17% wider. In a larger sample r²SCAN's offset from the RPA was about 60% greater in Ga₂O₃ than in In-rich films, and HSE06's 35% (from seven and eight levels), so both probably understate a fall in levels with Ga. Shallow forms may ionise in a larger cell, and are commonest in films with little Ga. We found no measured thermodynamic level or formation energy of this defect in an amorphous film, so those and their trends with composition are unchecked. r²SCAN and HSE06 make H a shallow donor in crystalline ZnO, In₂O₃ and β-Ga₂O₃, as H or muonium is observed to be, while DD-PBE0 and HISS put its (+1/−1) level 0.3 eV under β-Ga₂O₃'s conduction edge. In dense amorphous InGaZnO₄ each method makes the lowest H⁺ stabler than the lowest H⁻ up to the conduction edge, in all eight cells, and in HSE06 no neutral atom was stable at any of 58 sites, as measured carriers and muons imply. A hydroxyl beside two trapped electrons, which was searched after that check, is stabler than the cell's lowest H⁺ at the edge in one of them in DD-PBE0 and HISS, and in none in r²SCAN or HSE06. With no bar set, H⁻'s filled level there (at the 50 or so sites where it stood out from the valence band) was on average 27% shallower in HSE06 than a measured state that grows with H but may be OH's, and 3 to 6% deeper in HISS and DD-PBE0. Five of hydrogen's harmonic wavenumbers in crystalline ZnO and In₂O₃ were 5.3% from measured ones in r²SCAN (root mean square, with the stretches' anharmonicity taken out), which just misses our bar of 5%. HSE06's gap of amorphous InGaZnO₄ is 21% under measured ones, and DD-PBE0's and HISS's are 8 to 9% over."], "members": [{"member": "cell 1, site 101", "note": "Its trapped form is shallow in r²SCAN.", "r²SCAN": -0.12, "HSE06": -0.08, "DD-PBE0": -0.05, "HISS": 0.21, "HSE06, relaxed": -0.09}, {"member": "cell 1, site 120", "note": "Its trapped form is shallow in r²SCAN.", "r²SCAN": -0.64, "HSE06": -0.68, "DD-PBE0": -0.66, "HISS": -0.59, "HSE06, relaxed": -0.72}, {"member": "cell 1, site 154", "note": "Its trapped form is shallow in r²SCAN.", "r²SCAN": -0.31, "HSE06": -0.46, "DD-PBE0": -0.45, "HISS": -0.36, "HSE06, relaxed": -0.46}, {"member": "cell 1, site 99", "note": "Its trapped form is shallow in r²SCAN.", "r²SCAN": 0.29, "HSE06": 0.18, "DD-PBE0": 0.2, "HSE06, relaxed": 0.16}, {"member": "cell 2, site 140", "r²SCAN": -1.15, "HSE06": -1.24, "DD-PBE0": -1.23, "HISS": -1.11, "HSE06, relaxed": -1.23}, {"member": "cell 2, site 143", "note": "Its trapped form is shallow in r²SCAN.", "r²SCAN": -0.16, "HSE06": -0.07, "DD-PBE0": -0.02, "HISS": 0.36, "HSE06, relaxed": -0.08}, {"member": "cell 2, site 145", "note": "Its trapped form is shallow in r²SCAN.", "r²SCAN": -0.88, "HSE06": -1.09, "DD-PBE0": -1.07, "HISS": -1.18}, {"member": "cell 2, site 148", "note": "Its trapped form is shallow in r²SCAN.", "r²SCAN": -0.79, "HSE06": -0.86, "DD-PBE0": -0.84, "HISS": -0.74, "HSE06, relaxed": -0.88}, {"member": "cell 3, site 132", "r²SCAN": -0.46, "HSE06": -0.47, "DD-PBE0": -0.46, "HISS": -0.39, "HSE06, relaxed": -0.49}, {"member": "cell 3, site 135", "note": "Its trapped form is shallow in r²SCAN.", "r²SCAN": -0.68, "HSE06": -0.56, "DD-PBE0": -0.47, "HISS": 0.12, "HSE06, relaxed": -0.68}, {"member": "cell 3, site 78", "note": "Its trapped form is shallow in r²SCAN.", "r²SCAN": -0.55, "HSE06": -0.5, "DD-PBE0": -0.47, "HISS": -0.16, "HSE06, relaxed": -0.5}, {"member": "cell 3, site 82", "r²SCAN": -1.27, "HSE06": -1.5, "DD-PBE0": -1.47, "HISS": -1.43}, {"member": "cell 4, site 103", "note": "Its trapped form is shallow in r²SCAN.", "r²SCAN": -0.2, "HSE06": -0.13, "DD-PBE0": -0.09, "HISS": 0.35, "HSE06, relaxed": -0.15}, {"member": "cell 4, site 139", "r²SCAN": 0.19, "HSE06": 0.06, "DD-PBE0": 0.06, "HISS": 0.02, "HSE06, relaxed": 0.07}, {"member": "cell 4, site 155", "note": "Its trapped form is shallow in r²SCAN.", "r²SCAN": -0.77, "HSE06": -0.67, "DD-PBE0": -0.64, "HISS": -0.39}, {"member": "cell 4, site 73", "note": "Its defect led to a lower form of the cell. Its trapped form is shallow in r²SCAN.", "r²SCAN": -0.87, "HSE06": -0.77, "DD-PBE0": -0.74, "HISS": -0.36}, {"member": "cell 5, site 165", "r²SCAN": -0.17, "HSE06": -0.23, "DD-PBE0": -0.22, "HISS": -0.13}, {"member": "cell 5, site 79", "note": "Its trapped form is shallow in r²SCAN.", "r²SCAN": -0.69, "HSE06": -0.69, "DD-PBE0": -0.65, "HISS": -0.38, "HSE06, relaxed": -0.7}, {"member": "cell 5, site 82", "r²SCAN": -0.17, "DD-PBE0": -0.24, "HISS": -0.12}, {"member": "cell 5, site 86", "note": "Its trapped form is shallow in r²SCAN.", "r²SCAN": 0.21, "HSE06": 0.04, "DD-PBE0": 0.05, "HISS": 0.12}, {"member": "cell 6, site 148", "r²SCAN": -0.44, "HSE06": -0.42, "DD-PBE0": -0.41, "HISS": -0.24, "HSE06, relaxed": -0.43}, {"member": "cell 6, site 90", "r²SCAN": 0.1, "HSE06": 0.12, "DD-PBE0": 0.14, "HISS": 0.38, "HSE06, relaxed": 0.13}, {"member": "cell 6, site 94", "note": "Its trapped form is shallow in r²SCAN.", "r²SCAN": 0.24, "HSE06": 0.41, "DD-PBE0": 0.45, "HISS": 0.74, "HSE06, relaxed": 0.37}, {"member": "cell 6, site 99", "HSE06": -0.59, "DD-PBE0": -0.57, "HISS": -0.38, "HSE06, relaxed": -0.6}, {"member": "cell 7, site 103", "note": "Its trapped form is shallow in r²SCAN.", "r²SCAN": 0.36, "HSE06": 0.33, "DD-PBE0": 0.34, "HISS": 0.45, "HSE06, relaxed": 0.34}, {"member": "cell 7, site 112", "note": "Its trapped form is shallow in r²SCAN.", "r²SCAN": -0.43, "HSE06": -0.28, "DD-PBE0": -0.26, "HISS": -0.07, "HSE06, relaxed": -0.29}, {"member": "cell 7, site 147", "note": "Its trapped form is shallow in r²SCAN.", "r²SCAN": -0.49, "HSE06": -0.55, "DD-PBE0": -0.52, "HISS": -0.38, "HSE06, relaxed": -0.55}, {"member": "cell 7, site 76", "note": "Its trapped form is shallow in r²SCAN.", "r²SCAN": 0.56, "HSE06": 0.36, "DD-PBE0": 0.39, "HISS": 0.55, "HSE06, relaxed": 0.32}]}, {"quantity": "the barrier of the lowest hop found at charge +1 (the proton moves to another O), in eV"}, {"quantity": "the barrier of the lowest hop found at charge −1 (H moves among the metals), in eV"}, {"quantity": "the barrier of the lowest hop found at charge −1 (from H on metal to a hydroxyl), in eV"}]}